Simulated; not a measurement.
{"formula": "Li3BO3", "space_group": "P2_1/c", "property": "Seebeck coefficient against doping and temperature", "of": {"carriers": "electrons"}, "method": {"name": "Boltzmann equation at a constant relaxation time, on HSE06's bands with spin–orbit coupling, as our own script fitted them to its levels and r²SCAN's", "program": "The DFT code and BoltzTraP2 26.3.1", "known_error": "In our only tests with gaps over 1 eV in r²SCAN, on three oxides and TiCoSb, whose gaps reach 2.2 eV, it fell short of all 14 measured coefficients, typically by a third. Our checks add no k-points between the lines that a note describes, so a value can occasionally be off by several times what they show, above all where many bands cross near an edge, as in a supercell."}, "notes": ["Each mass is that of one parabolic band with as many electrons and the same conductivity or Seebeck coefficient.", "The values without an axis are for grains of all orientations side by side. In so low a symmetry the axes are the conductivity's principal ones, which are found anew at each doping and temperature.", "While one sign of carrier conducts, the coefficient depends on how the relaxation time changes with energy, and not on its length. The second set of values has scattering in proportion to the density of states, which in doped crystals missed measurements by more, nearly always falling short, and sometimes had the wrong sign.", "The highest power factor is sought among the dopings of 10¹⁷ to 10²¹ per cm³ that give the coefficient the carriers' own sign, and leave the Fermi level within 0.5 eV of the gap.", "Doping only moves the Fermi level in the static crystal's bands, which is crude at 10²¹ per cm³. Phonon drag and polarons are left out, and whether the crystal can be so doped or so heated isn't calculated.", "The remaining notes are on the crystal's structure and ground state.", "The gap in r²SCAN is typically 20 to 30% too narrow, by our tests."], "values": {"net_doping_per_cm3": [1e+18, 1e+19, 1e+20, 1e+21], "seebeck_coefficient_microvolt_per_K": {"300 K": [-453, -259, -96, -23], "600 K": [-544, -347, -163, -46], "900 K": [-598, -400, -210, -66]}, "seebeck_coefficient_with_scattering_by_density_of_states_microvolt_per_K": {"300 K": [-407, -216, -66, -10], "600 K": [-496, -300, -122, -19], "900 K": [-547, -350, -163, -30]}, "seebeck_coefficient_by_axis_microvolt_per_K": {"best conducting": {"300 K": [-454, -260, -97, -25], "600 K": [-546, -349, -165, -50], "900 K": [-601, -403, -214, -74]}, "second": {"300 K": [-451, -258, -94, -22], "600 K": [-541, -344, -161, -39], "900 K": [-594, -397, -207, -56]}, "third": {"300 K": [-453, -259, -96, null], "600 K": [-543, -346, -163, null], "900 K": [-597, -399, -209, -61]}}, "conductivity_over_relaxation_time_1e18_per_ohm_m_s": {"300 K": [0.039, 0.39, 3.8, 34], "600 K": [0.038, 0.38, 3.7, 33], "900 K": [0.037, 0.37, 3.6, 32]}, "conductivity_over_relaxation_time_by_axis_1e18_per_ohm_m_s": {"best conducting": {"300 K": [0.054, 0.54, 5.3, 49], "600 K": [0.053, 0.53, 5.3, 48], "900 K": [0.052, 0.52, 5.2, 48]}, "second": {"300 K": [0.032, 0.32, 3.1, 27], "600 K": [0.031, 0.31, 3.0, 26], "900 K": [0.029, 0.29, 2.9, 24]}, "third": {"300 K": [0.031, 0.31, 3.0, 25], "600 K": [0.03, 0.3, 3.0, 25], "900 K": [0.029, 0.29, 2.9, 24]}}, "fermi_level_above_the_conduction_band_bottom_eV": {"300 K": [-0.07, -0.01, 0.1, 0.45], "600 K": [-0.2, -0.07, 0.08, 0.44], "900 K": [-0.34, -0.16, 0.04, 0.43]}, "conductivity_mass_in_electron_masses": {"300 K": [0.72, 0.72, 0.74, 0.84], "600 K": [0.74, 0.74, 0.76, 0.86], "900 K": [0.76, 0.76, 0.78, 0.88]}, "seebeck_mass_in_electron_masses": {"300 K": [0.73, 0.73, 0.74, 0.77], "600 K": [0.74, 0.74, 0.75, 0.76], "900 K": [0.75, 0.75, 0.76, 0.76]}, "highest_power_factor_over_relaxation_time_1e10_W_per_m_K2_s": {"300 K": 3.7, "600 K": 10, "900 K": 19}, "doping_at_that_power_factor_per_cm3": {"300 K": 5e+19, "600 K": 2e+20, "900 K": 3e+20}, "seebeck_coefficient_at_that_power_factor_microvolt_per_K": {"300 K": -133, "600 K": -132, "900 K": -134}, "gap_of_these_bands_eV": 7.27}, "structure": {"cell": {"a": 3.24, "b": 9.143, "c": 8.272, "beta": 101}, "sites": [["Li", "4e", 0.0087, 0.2324, 0.4826], ["Li", "4e", 0.2239, 0.0231, 0.8879], ["Li", "4e", 0.4076, 0.5729, 0.8671], ["B", "4e", 0.302, 0.1861, 0.2458], ["O", "4e", 0.1363, 0.1736, 0.7215], ["O", "4e", 0.2725, 0.0935, 0.1118], ["O", "4e", 0.4728, 0.1375, 0.4015]], "relaxed_in": "r²SCAN", "starting_structure": "a measured one from the Crystallography Open Database"}, "ground_state": {"method": "r²SCAN", "program": "dft", "energy_above_hull_meV_per_atom": 0, "magnetic_order": "none"}, "notes_on_the_results": {"notes": ["The bands are r²SCAN's, corrected by a fit to HSE06's own levels at 39 k-points. Near the edges the fit misses a point that is left out of it by about 2 meV, on average.", "The bands have a gap of 7.27 eV, against a gap of 6.13 eV in r²SCAN with spin–orbit coupling.", "Within 0.3 eV of their bottom, the conduction bands have minima at Γ (one valley).", "The sums count the calculated bands' states within 1.2 eV of the band edges, with BoltzTraP2's limit on the Fermi function's argument (fd._FD_XMAX) set to 60. For the second set, our script finds the mean squared velocity at each energy in bins of 0.005 meV, on up to eight randomly shifted k-meshes.", "BoltzTraP2 interpolated the bands from 496 k-points that symmetry leaves distinct, and misses further points near the edges by about 1 meV. The crystal's lattice planes lie up to 9.1 Å apart, so each k-point near a band edge was put on a line of 12 across the zone, at right angles to those planes. As a check, the sums were repeated with lines of half as many, and with a Fourier series that is smoother from one line to the next, each time with other random shifts. That changes the given tables of Seebeck coefficients and conductivities by 5% or less, with a coefficient's size taken as at least 86 μV/K and at most 500. Any that it changes by over 5%, or doesn't give, is null, as is an axis's coefficient wherever its conductivity is. So is any mass or power factor that rests on one, or itself changes by over 10%, or whose best doping isn't settled."]}, "run_times": {"this_property": ["r²SCAN+SOC single point with band energies, 5 runs (28 atoms, 48 k-points): from 13 s (bands at 9 k-points) to 52 s (bands at 62 k-points) on 16 vCPUs (Intel Xeon), summing to 2.2 min.", "Gaussian-process model of a hybrid's correction to the bands, 3 runs: 1 s each on 4 vCPUs (AMD EPYC), summing to 3 s.", "HSE06+SOC single point with band energies, 2 runs (28 atoms, 20 k-points, light settings): 2.3 min (bands at 12 k-points) and 3.0 min (bands at 18 k-points) on 16 vCPUs (Intel Xeon).", "r²SCAN+SOC single point with band energies, 3 runs (28 atoms, 48 k-points): from 34 s (bands at 117 k-points) to 58 s (bands at 118 k-points) on 16 vCPUs (Intel Xeon), summing to 2.4 min.", "BoltzTraP2, band interpolation and Boltzmann transport, 3 runs (28 atoms, 18 bands): from 42 s to 60 s (both of those: 496 irreducible k-points) on 4 vCPUs (AMD EPYC), summing to 2.5 min.", "BoltzTraP2, band interpolation and search for valleys (28 atoms, 18 bands, 150 irreducible k-points): 3 s on 4 vCPUs (AMD EPYC).", "Together these used 2.8 vCPU-hours."]}}